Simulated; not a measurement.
{"formula": "Zr6Sn2O", "space_group": "P4/mnc", "property": "electric field gradients and quadrupole couplings", "method": {"name": "r²SCAN", "program": "dft", "known_error": "In our tests on 74 crystals, 83 quadrupole couplings of various elements lay typically 10% from the measured ones, and within 25% four times in five, though small ones can be far off."}, "notes": ["The gradients are for atoms at rest. Vzz is the tensor's principal value of largest size. A coupling is the size of eQVzz/h, for the isotope's tabulated quadrupole moment Q (Stone, IAEA, INDC(NDS)-0833, 2021). A site's number counts its element's sites in the structure's order.", "Spin–orbit coupling is left out, which can move the gradients at and beside Sn. In our tests it moved some heavy elements' by next to nothing, and Bi's in Bi₂Se₃ by over half."], "caution": "Some of these results are doubtful; see the notes after them.", "values": {"sites": {"Zr1": {"Vzz_1e21_V_per_m2": -8.53, "asymmetry": 0.0, "isotope": "91Zr", "quadrupole_coupling_size_MHz": 36.3, "highest_NQR_line_MHz": 10.9}, "Zr2": {"Vzz_1e21_V_per_m2": -6.8, "asymmetry": 0.08, "isotope": "91Zr", "quadrupole_coupling_size_MHz": 28.9, "highest_NQR_line_MHz": 8.67}, "Sn": {"Vzz_1e21_V_per_m2": -7.12, "asymmetry": 0.88}, "O": {"Vzz_1e21_V_per_m2": 1.76, "asymmetry": 0.0, "Vzz_axis": "along c (towards a neighbouring Zr)", "isotope": "17O", "quadrupole_coupling_size_MHz": 1.09, "highest_NQR_line_MHz": 0.328}}}, "structure": {"cell": {"a": 6.134, "c": 9.603}, "sites": [["Zr", "4e", 0, 0, 0.249], ["Zr", "8h", 0.2241, 0.2894, 0], ["Sn", "4d", 0, 0.5, 0.25], ["O", "2a", 0, 0, 0]], "relaxed_in": "r²SCAN", "starting_structure": "a calculated one from the Alexandria database"}, "ground_state": {"method": "r²SCAN", "program": "dft", "energy_above_hull_meV_per_atom": 120, "magnetic_order": "none"}, "notes_on_the_results": {"notes": ["By Löwdin's projections, O's p orbital along the axis of Vzz holds 1.63 electrons, and the two across it 1.65 each on average. These counts move charge from anions to cations, so they compare only between sites with like neighbours, and to about 0.03 electron. In our tests an imbalance of under 0.2 electron followed the gradient poorly.", "At Zr1, Zr2 and Sn, a coarser mesh of k-points may change the gradient by up to a quarter, or by 0.04 × 10²¹ V/m² where it is small.", "Where the asymmetry is near 1, Vzz's sign and axis say little."]}, "run_times": {"this_property": ["r²SCAN single point with electric field gradients, 2 runs (18 atoms): 12 s (256 k-points) and 14 s (512 k-points) on 16 vCPUs (AMD EPYC).", "r²SCAN single point (18 atoms, 256 k-points): 15 s on 16 vCPUs (AMD EPYC).", "Together these used 11 vCPU-minutes."]}}